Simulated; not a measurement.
{"formula": "La4Ni3O10", "space_group": "Cmce", "property": "sound speeds, the Debye temperature, and rough estimates of the thermal conductivity", "method": {"name": "Christoffel's equation for sound, starting from the crystal as relaxed in PBE+U (U = 6.2 eV on Ni)", "program": "dft", "in_general": "The elastic constants, from strained cells in the ground state's own method, give the speeds and the Debye temperature. Cahill's model gives the conductivity of a glass, and Slack's formula a rough one for the crystal, with no scattering calculated and the anharmonicity guessed from Poisson's ratio. In our test on 51 measured crystals, with r²SCAN's elastic constants, Slack's was typically off by a factor of 2.6, either way. The ground state's own program gives the stresses. Our own scripts fit the elastic constants to them, and apply the published formulas."}, "caution": "Some of these results are doubtful; see the notes after them.", "values": {"longitudinal_sound_speed_of_a_polycrystal_in_km/s": null, "shear_sound_speed_of_a_polycrystal_in_km/s": null, "Debye_mean_of_the_sound_speeds_in_km/s": null, "highest_sound_speed_in_any_direction_in_km/s": null, "lowest_sound_speed_in_any_direction_in_km/s": null, "acoustic_impedance_of_a_polycrystal_in_MRayl": null, "Debye_temperature_from_the_elastic_constants_in_K": null, "least_lattice_thermal_conductivity_at_300_K_by_Cahill's_model_in_W/(m_K)": null, "lattice_thermal_conductivity_at_300_K_by_Slack's_formula_in_W/(m_K)": null}, "structure": {"cell": {"a": 5.481, "b": 28.183, "c": 5.632}, "sites": [["La", "8f", 0, 0.0687, 0.4945], ["La", "8f", 0, 0.1997, 0.485], ["Ni", "4a", 0, 0, 0], ["Ni", "8f", 0, 0.1394, 0.9963], ["O", "8e", 0.25, 0.0136, 0.25], ["O", "8e", 0.25, 0.1311, 0.25], ["O", "8e", 0.25, 0.3496, 0.25], ["O", "8f", 0, 0.068, 0.9194], ["O", "8f", 0, 0.2177, 0.0601]], "relaxed_in": "PBE+U (U = 6.2 eV on Ni)", "starting_structure": "a measured one from the Crystallography Open Database"}, "notes_on_the_results": {"notes": ["Sound, from the elastic constants by the DFT code's PBE+U: there are no speeds to give.", "Stiffness: a strain of about 2% moves atoms by up to 0.33 Å, too far for the stresses to be taken as linear in it, so there are no reliable elastic constants. The crystal is very soft along that motion, or unstable. Atoms of the site O1 move furthest, one of them roughly along [10−1], under the strain ε₃ = −2%, ε₆ = +3% (x along a and y in the plane of a and b).", "A linear fit to the stresses all the same gives, in GPa, C₁₁ = 218, C₁₂ = 84.1, C₁₃ = 94.4, C₂₂ = 203, C₂₃ = 93.8, C₃₃ = 195, C₄₄ = 49.4, C₅₅ = 64.4, C₆₆ = 41.5 (atoms relaxed under strains of about 2%, x along a and y in the plane of a and b). Hill's mean of those gives a bulk modulus of 129 GPa and a shear modulus of 53.3 GPa. These numbers may be far off, and don't count as results."]}, "run_times": {"this_calculation": ["PBE+U relaxation in a fixed cell for the elastic constants, 7 runs (34 atoms, 648 k-points, spin-polarised): from 8.1 min (7 steps) to 1.9 h (14 steps) on 32 vCPUs, summing to 5.6 h."]}}